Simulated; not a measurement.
{"formula": "BaLaSi", "space_group": "Pnma", "property": "plasma frequency and Fermi velocity", "method": {"name": "r²SCAN", "program": "The DFT code and BoltzTraP2 26.3.1", "known_error": "In our tests on 28 metals, its plasma frequencies missed the measured ones by 13% in the median and were mostly too high, most of all in the magnets Fe and FeSn, at 1.7 and 2.6 times the measured."}, "notes": ["BoltzTraP2 interpolated the bands from 630 irreducible k-points. The sums over the Fermi surface are at 300 K, without spin–orbit coupling. The plasma frequency is Drude's, unscreened. All electrons are taken to have one mean free path λ, which isn't calculated. Correlations that make electrons heavier are left out.", "These are the figures of the magnetic order that is given, and can change much with that order.", "The remaining notes are on the crystal's structure and ground state.", "r²SCAN can give a metal moments that are too large, or that the real one lacks, and can choose the wrong order."], "structure": {"cell": {"a": 8.91, "b": 5.261, "c": 8.671}, "sites": [["Ba", "4c", 0.0153, 0.25, 0.1777], ["La", "4c", 0.1535, 0.25, 0.5998], ["Si", "4c", 0.3031, 0.25, 0.921]], "relaxed_in": "r²SCAN", "starting_structure": "a calculated one from the Alexandria database"}, "values": {"plasma_frequency_eV": 1.52, "rms_fermi_velocity_1e5_m_per_s": 2.41, "resistivity_times_mean_free_path_1e-16_ohm_m2": 55.6, "lowest_plasma_frequency_eV": 1.42, "highest_plasma_frequency_eV": 1.66, "resistivity_times_mean_free_path_along_best_axis_1e-16_ohm_m2": 47.4, "resistivity_times_mean_free_path_along_worst_axis_1e-16_ohm_m2": 63.7, "spin_polarisation_of_current_percent": 26}, "ground_state": {"method": "r²SCAN", "program": "dft", "energy_above_hull_meV_per_atom": 49, "magnetic_order": "ferromagnetic"}, "notes_on_the_results": {"notes": ["The plasma frequency is 1.66 eV along a, 1.48 along b and 1.42 along c, with a root mean square of 1.52.", "The resistivity times λ is 47.4 × 10⁻¹⁶ Ω m² along a, 58.3 along b and 63.7 along c, with a harmonic mean of 55.6.", "The mean plasma frequency is 1.21 eV for the majority spin and 0.92 eV for the minority spin, which add in squares. In these sums the two spins have 0.33 and 0.18 states per eV and atom, with root-mean-square velocities of 2.38 and 2.46 × 10⁵ m/s. With one relaxation time, the current's spin polarisation is 26%, in favour of the majority spin."]}, "run_times": {"this_property": ["r²SCAN single point with band energies, 7 runs (12 atoms, 224 k-points, spin-polarised): from 24 s (bands at 48 k-points) to 1.9 min (bands at 630 k-points) on 16 vCPUs, summing to 7.5 min.", "BoltzTraP2, band interpolation and Boltzmann transport, 4 runs (12 atoms): from 4 s (11 bands, 48 irreducible k-points) to 8 s (13 bands, 630 irreducible k-points) on 4 vCPUs (AMD EPYC), summing to 21 s.", "Together these used 2.0 vCPU-hours."]}}